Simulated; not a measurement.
{"material": "amorphous Ga₀.₅Si₀.₅O₁.₀₇N₀.₄₆ on monolayer MoS₂", "family": "amorphous insulators on monolayer channels", "design": {"channel": "MoS2", "host": "Si", "guest": "Ga", "share": 0.5, "nitrogen": 0.3}, "what": "one periodic stack of amorphous Ga₀.₅Si₀.₅O₁.₀₇N₀.₄₆ and monolayer MoS₂, with two interfaces", "formula": "Ga27Mo12H8N25O61S24Si27", "method": "A stack is periodic, with one perfect trigonal prismatic sheet of 12 formula units between the two faces of a film of the insulator. The film was melted and quenched alone by the learned potential PET-MAD, with every mass set to 25 u, and four hydrogens on each face, which extra anions balance (two H₂O in an oxide). Restraints kept it within 21 Å, the anions apart, and each hydrogen on an anion near its face. That potential, with D3's dispersion, laid the sheet on the film and set the stack's height. Then r²SCAN+rVV10 relaxed its atoms for up to about eight steps at Γ, and r²SCAN at one other k-point lined up the sheet and the film's middle by the potentials at their atoms. The insulator's edges are medians over 6 cells of the glass alone, which PET-MAD quenched and r²SCAN relaxed. They are from PBE0 with 1/ε∞ of exact exchange, in one snapshot of PET-MAD's zero-point and 300 K vibrations. The sheet is cut from the 2H crystal, as r²SCAN+rVV10 relaxes that. Its edges are the free sheet's in HSE06, each moved as spin–orbit coupling moves r²SCAN's. The code is our DFT code, but for the crystal, the spin–orbit shifts and the glass's ε∞, which are VASP's.", "check_against_measurements": {"summary": "This method failed its check, against 20 barriers for holes by photoemission on MoS₂ and WS₂ of one or more layers. A change of insulator was 1.31 eV off (root mean square), where 0.5 was allowed and predicting no change gives 1.28. The values were 1.0 eV off, and the worst, one each of TiO₂ and ZnO, 2.5 eV. Three changes of channel on silica were 0.95 eV off, against 0.57. Six conduction edges by internal photoemission were from 0.4 eV too low to 1.4 eV too high. These figures are from before hydrogen was tethered to the anions in the melt. The channel's gap, which the barrier for electrons subtracts, is unchecked, as are the density, the permittivity and the bonds.", "properties": {}}, "caveats": ["The barriers rest on the dipoles of the film's faces, which the potential and the assumed amount of hydrogen set, and the standard errors leave that out. The potential feels no long-range field, and nothing keeps a film unpolarised. So a stack's barriers are for the film's middle, between faces whose own can differ by 2 eV. An insulator that is grown on a sheet may meet it quite differently, and its screening of the sheet's gap isn't included.", "A stack has a gap if r²SCAN gives it over 0.3 eV at its one k-point. The others are averaged in, and the mean is unsound if they are the majority.", "By our own rule, a cell is partly crystallised if its cations' strongest Bragg peak is over half a perfect crystal's. Glassy ones have 0.15 to 0.4 of it, and some lie between.", "The hybrid's gaps of these glasses can miss those of real films by about 2 eV either way. Silica's is 9.9 eV against a measured 8.9 (Afanas'ev and Stesmans, 2000).", "The quick quench leaves defects in some films, such as molecules of water, or silicon with under four anions."], "against_photoemission": "This very pair wasn't compared. In the check's SiO₂ on monolayer MoS₂, the insulator's conduction edge over the channel's valence edge is 1.41 eV above one group's measured value. In the check's SiO₂ on multilayer MoS₂, the insulator's conduction edge over the channel's valence edge is 0.97 eV above one group's measured value. Nitrogen moves the valence edge, and this design may miss by another amount.", "this_stack": {"electron_barrier_ev": 1.899, "hole_barrier_ev": 1.308, "r2scan_gap_at_one_k_point_ev": 1.857}, "mean_of_all_stacks": {"electron_barrier_ev": 1.53, "hole_barrier_ev": 1.676, "percent_with_a_gap": 81.25}, "partly_crystallised": false, "strongest_bragg_peak_of_the_cations": 0.168, "closest_pair_across_without_hydrogen": {"atoms": "S–O", "angstrom": 2.95}, "hydrogens_on_no_anion": 0, "oxygens_with_two_or_more_hydrogens": 1, "silicons_with_under_four_anions": 0, "quench_ps": 14.7, "structure_from_learned_potential": {"lattice_angstrom": [[11.0, 0.0, 0.0], [-5.5, 9.526, 0.0], [0.0, 0.0, 27.176]], "sites_fractional": [["Mo", 0.1549, 0.6713, 0.0526], ["S", 0.8232, 0.3387, 0.9949], ["S", 0.8199, 0.3389, 0.1083], ["Mo", 0.321, 0.004, 0.0525], ["S", 0.9894, 0.6716, 0.9949], ["S", 0.988, 0.6715, 0.1095], ["Mo", 0.1561, 0.1711, 0.0517], ["S", 0.8221, 0.8369, 0.9947], ["S", 0.8223, 0.8385, 0.1091], ["Mo", 0.3218, 0.5043, 0.0524], ["S", 0.9893, 0.1714, 0.9944], ["S", 0.9889, 0.1697, 0.1082], ["Mo", 0.4882, 0.8378, 0.0521], ["S", 0.156, 0.5055, 0.9952], ["S", 0.155, 0.5046, 0.1096], ["Mo", 0.4883, 0.3382, 0.0521], ["S", 0.1555, 0.0041, 0.9948], ["S", 0.155, 0.0049, 0.1095], ["Mo", 0.6552, 0.6715, 0.0524], ["S", 0.3222, 0.3385, 0.9948], ["S", 0.3216, 0.3378, 0.1093], ["Mo", 0.822, 0.004, 0.0515], ["S", 0.4882, 0.6707, 0.9951], ["S", 0.4883, 0.6714, 0.1097], ["Mo", 0.6547, 0.1714, 0.0516], ["S", 0.3202, 0.8373, 0.9955], ["S", 0.3219, 0.8384, 0.1097], ["Mo", 0.8215, 0.5055, 0.0518], ["S", 0.486, 0.1695, 0.9953], ["S", 0.4889, 0.1718, 0.1093], ["Mo", 0.9888, 0.8378, 0.0521], ["S", 0.6548, 0.5064, 0.9953], ["S", 0.6552, 0.505, 0.1094], ["Mo", 0.9886, 0.3378, 0.052], ["S", 0.6551, 0.0044, 0.9946], ["S", 0.6563, 0.0059, 0.1089], ["O", 0.7029, 0.2005, 0.4618], ["O", 0.5426, 0.1933, 0.5346], ["Ga", 0.5507, 0.1923, 0.8539], ["Ga", 0.9615, 0.9756, 0.7779], ["O", 0.748, 0.7922, 0.7724], ["Ga", 0.8239, 0.5562, 0.2904], ["O", 0.5482, 0.8967, 0.4582], ["O", 0.8807, 0.0866, 0.7906], ["O", 0.5284, 0.5209, 0.6153], ["O", 0.098, 0.4718, 0.7138], ["Si", 0.8309, 0.932, 0.3727], ["Ga", 0.0675, 0.0744, 0.5448], ["Si", 0.3507, 0.7567, 0.7956], ["O", 0.8793, 0.0482, 0.33], ["Ga", 0.6827, 0.2414, 0.3228], ["Si", 0.7149, 0.7736, 0.7105], ["O", 0.2584, 0.7382, 0.6879], ["O", 0.9939, 0.6062, 0.6581], ["O", 0.4484, 0.8663, 0.8943], ["Ga", 0.0189, 0.9051, 0.6717], ["O", 0.3054, 0.8059, 0.2311], ["Si", 0.5053, 0.3849, 0.2978], ["N", 0.6573, 0.3922, 0.3046], ["O", 0.4005, 0.2799, 0.3428], ["O", 0.3978, 0.2955, 0.2528], ["Ga", 0.5475, 0.6225, 0.3809], ["O", 0.9468, 0.4646, 0.4439], ["Si", 0.41, 0.975, 0.3486], ["O", 0.0889, 0.7685, 0.3043], ["N", 0.1635, 0.8958, 0.6443], ["O", 0.541, 0.5516, 0.3059], ["O", 0.2281, 0.1461, 0.58], ["Si", 0.6675, 0.7091, 0.8248], ["Ga", 0.2963, 0.1255, 0.2869], ["Ga", 0.3009, 0.0594, 0.6137], ["O", 0.3042, 0.6383, 0.8381], ["N", 0.0345, 0.0582, 0.7108], ["O", 0.8312, 0.3061, 0.366], ["Ga", 0.1255, 0.6484, 0.2551], ["N", 0.9361, 0.6923, 0.4743], ["O", 0.5187, 0.5722, 0.8159], ["O", 0.4575, 0.9375, 0.5645], ["O", 0.9708, 0.1686, 0.5385], ["Si", 0.0336, 0.8367, 0.5094], ["O", 0.1013, 0.9811, 0.477], ["Si", 0.1746, 0.6824, 0.5419], ["O", 0.4091, 0.0508, 0.2969], ["N", 0.1033, 0.54, 0.3613], ["N", 0.0573, 0.892, 0.8093], ["O", 0.4981, 0.4716, 0.5102], ["O", 0.8969, 0.3485, 0.7887], ["Si", 0.9988, 0.8548, 0.3109], ["O", 0.6669, 0.3506, 0.8041], ["O", 0.0049, 0.3297, 0.2893], ["O", 0.7558, 0.4306, 0.5099], ["O", 0.9571, 0.8806, 0.5514], ["Si", 0.9469, 0.7109, 0.8156], ["Ga", 0.5578, 0.604, 0.5565], ["N", 0.9569, 0.8691, 0.376], ["Ga", 0.6025, 0.2306, 0.6794], ["O", 0.5862, 0.7731, 0.2566], ["Ga", 0.1897, 0.7355, 0.3611], ["Si", 0.2963, 0.315, 0.3787], ["O", 0.3963, 0.3455, 0.6925], ["O", 0.8793, 0.5711, 0.3686], ["Ga", 0.7, 0.0188, 0.7588], ["Si", 0.6707, 0.7251, 0.2937], ["Ga", 0.1522, 0.9928, 0.4109], ["O", 0.5688, 0.6267, 0.7052], ["O", 0.9098, 0.6296, 0.764], ["Si", 0.1544, 0.7385, 0.6457], ["O", 0.1242, 0.2245, 0.2301], ["O", 0.6452, 0.1527, 0.7434], ["Ga", 0.2469, 0.2251, 0.7342], ["O", 0.2672, 0.8399, 0.7877], ["Ga", 0.0155, 0.2905, 0.7666], ["Ga", 0.9479, 0.4042, 0.6697], ["O", 0.2077, 0.6864, 0.5997], ["Si", 0.8949, 0.0739, 0.6843], ["O", 0.0204, 0.5484, 0.5337], ["N", 0.8066, 0.9898, 0.4275], ["N", 0.8397, 0.7545, 0.6812], ["Ga", 0.8637, 0.6925, 0.4126], ["O", 0.3853, 0.8171, 0.3335], ["N", 0.4115, 0.4622, 0.4114], ["Si", 0.8974, 0.3413, 0.2494], ["O", 0.2138, 0.1783, 0.4113], ["O", 0.547, 0.3217, 0.4485], ["Si", 0.9359, 0.4611, 0.3851], ["O", 0.3506, 0.6504, 0.7517], ["N", 0.7311, 0.9365, 0.7016], ["Si", 0.5275, 0.458, 0.454], ["O", 0.5262, 0.8758, 0.7986], ["Si", 0.9136, 0.5322, 0.4908], ["N", 0.3552, 0.0708, 0.847], ["Si", 0.8932, 0.1868, 0.5861], ["N", 0.1992, 0.3266, 0.7799], ["Ga", 0.7838, 0.4749, 0.8614], ["O", 0.9461, 0.3016, 0.1972], ["Si", 0.2554, 0.5946, 0.7013], ["Ga", 0.8537, 0.5984, 0.7001], ["Si", 0.5639, 0.0989, 0.5762], ["N", 0.6731, 0.788, 0.3521], ["Ga", 0.0532, 0.1692, 0.3036], ["N", 0.615, 0.7806, 0.5343], ["Ga", 0.4673, 0.8214, 0.5192], ["N", 0.8326, 0.7368, 0.2843], ["O", 0.9109, 0.0798, 0.6255], ["N", 0.6757, 0.8374, 0.8639], ["N", 0.1922, 0.3353, 0.3386], ["O", 0.9097, 0.2199, 0.7048], ["Ga", 0.4097, 0.7394, 0.2718], ["O", 0.1631, 0.8229, 0.5322], ["N", 0.7682, 0.3917, 0.7024], ["O", 0.9682, 0.6111, 0.855], ["O", 0.3276, 0.5366, 0.6641], ["O", 0.5751, 0.0785, 0.3663], ["Ga", 0.7032, 0.8663, 0.4771], ["O", 0.2854, 0.0869, 0.7537], ["Si", 0.7549, 0.3197, 0.7628], ["Ga", 0.6743, 0.0596, 0.4226], ["O", 0.7441, 0.2154, 0.2629], ["Si", 0.584, 0.9259, 0.8583], ["N", 0.6405, 0.3434, 0.8975], ["N", 0.1063, 0.0263, 0.2946], ["O", 0.6685, 0.6075, 0.4307], ["O", 0.2924, 0.6762, 0.5099], ["O", 0.7256, 0.1337, 0.58], ["O", 0.7863, 0.669, 0.8425], ["Si", 0.2446, 0.9786, 0.7996], ["N", 0.2676, 0.9199, 0.3873], ["Ga", 0.3318, 0.5026, 0.804], ["N", 0.4938, 0.1288, 0.6298], ["Si", 0.635, 0.2808, 0.4877], ["O", 0.6534, 0.0922, 0.854], ["N", 0.9356, 0.5133, 0.2496], ["N", 0.2414, 0.5715, 0.2735], ["Si", 0.4552, 0.5015, 0.6681], ["Si", 0.1494, 0.4539, 0.3183], ["O", 0.96, 0.3408, 0.6103], ["H", 0.875, 0.2129, 0.1841], ["H", 0.3277, 0.8991, 0.2418], ["H", 0.0843, 0.2762, 0.2136], ["H", 0.2268, 0.2817, 0.2307], ["H", 0.3251, 0.0193, 0.8798], ["H", 0.7278, 0.8482, 0.8959], ["H", 0.3888, 0.7648, 0.8941], ["H", 0.6584, 0.327, 0.9325]]}, "structure_after_r2scan": {"lattice_angstrom": [[11.0, 0.0, 0.0], [-5.5, 9.526, 0.0], [0.0, 0.0, 27.176]], "sites_fractional": [["Mo", 0.1436, 0.6719, 0.0524], ["S", 0.8128, 0.3401, 0.9952], ["S", 0.8097, 0.3395, 0.1089], ["Mo", 0.3102, 0.0052, 0.0522], ["S", 0.9776, 0.6724, 0.9946], ["S", 0.9771, 0.6728, 0.1099], ["Mo", 0.1449, 0.1721, 0.0516], ["S", 0.8104, 0.8383, 0.9944], ["S", 0.8108, 0.8396, 0.1094], ["Mo", 0.3107, 0.5058, 0.0522], ["S", 0.978, 0.1727, 0.9942], ["S", 0.9782, 0.1706, 0.1084], ["Mo", 0.4771, 0.8391, 0.0521], ["S", 0.1443, 0.506, 0.9948], ["S", 0.1441, 0.5053, 0.1099], ["Mo", 0.4777, 0.3394, 0.052], ["S", 0.1442, 0.005, 0.9943], ["S", 0.144, 0.0058, 0.1096], ["Mo", 0.6437, 0.6726, 0.0523], ["S", 0.3116, 0.3398, 0.9944], ["S", 0.3108, 0.3387, 0.1095], ["Mo", 0.8106, 0.0055, 0.0515], ["S", 0.477, 0.6725, 0.9946], ["S", 0.477, 0.6727, 0.1098], ["Mo", 0.6438, 0.1723, 0.0518], ["S", 0.3092, 0.838, 0.995], ["S", 0.3107, 0.839, 0.1097], ["Mo", 0.8104, 0.5067, 0.0522], ["S", 0.4758, 0.1712, 0.9947], ["S", 0.4775, 0.1724, 0.1096], ["Mo", 0.9776, 0.8392, 0.052], ["S", 0.644, 0.5072, 0.9948], ["S", 0.6436, 0.5059, 0.1099], ["Mo", 0.9781, 0.3391, 0.0523], ["S", 0.6437, 0.0055, 0.9943], ["S", 0.6446, 0.0063, 0.1094], ["O", 0.7073, 0.2005, 0.4629], ["O", 0.5427, 0.1905, 0.5342], ["Ga", 0.5546, 0.192, 0.8523], ["Ga", 0.9635, 0.9725, 0.776], ["O", 0.7523, 0.7904, 0.7714], ["Ga", 0.8242, 0.5562, 0.2923], ["O", 0.5512, 0.8964, 0.4588], ["O", 0.884, 0.0846, 0.7897], ["O", 0.5306, 0.5206, 0.6151], ["O", 0.1001, 0.4724, 0.714], ["Si", 0.8324, 0.9323, 0.3732], ["Ga", 0.0721, 0.0732, 0.5432], ["Si", 0.3532, 0.754, 0.7955], ["O", 0.8802, 0.0464, 0.3298], ["Ga", 0.6821, 0.2414, 0.3235], ["Si", 0.717, 0.7724, 0.7094], ["O", 0.2631, 0.7383, 0.6876], ["O", 0.9987, 0.6065, 0.6571], ["O", 0.453, 0.8664, 0.8939], ["Ga", 0.0205, 0.9047, 0.6683], ["O", 0.3055, 0.8061, 0.2316], ["Si", 0.5052, 0.3856, 0.2986], ["N", 0.6567, 0.3925, 0.3062], ["O", 0.3993, 0.2791, 0.3433], ["O", 0.398, 0.2966, 0.2535], ["Ga", 0.5486, 0.6225, 0.3816], ["O", 0.9469, 0.4641, 0.4446], ["Si", 0.4106, 0.9754, 0.3496], ["O", 0.0902, 0.7693, 0.3052], ["N", 0.1688, 0.8964, 0.6438], ["O", 0.5413, 0.5524, 0.3066], ["O", 0.2296, 0.1448, 0.5805], ["Si", 0.6713, 0.7078, 0.8237], ["Ga", 0.2976, 0.1268, 0.2885], ["Ga", 0.3066, 0.0611, 0.6135], ["O", 0.3074, 0.6359, 0.8381], ["N", 0.038, 0.0571, 0.7095], ["O", 0.8318, 0.3067, 0.3664], ["Ga", 0.126, 0.65, 0.2564], ["N", 0.9392, 0.6927, 0.4752], ["O", 0.5221, 0.5718, 0.8147], ["O", 0.4631, 0.937, 0.5654], ["O", 0.9729, 0.1649, 0.5377], ["Si", 0.0376, 0.8357, 0.5107], ["O", 0.1011, 0.9814, 0.4785], ["Si", 0.1794, 0.6812, 0.5417], ["O", 0.4113, 0.053, 0.2981], ["N", 0.1044, 0.5402, 0.3622], ["N", 0.0601, 0.8906, 0.808], ["O", 0.5041, 0.4716, 0.5109], ["O", 0.8993, 0.3464, 0.7888], ["Si", 0.9995, 0.8549, 0.3115], ["O", 0.669, 0.3501, 0.8025], ["O", 0.0059, 0.3294, 0.2897], ["O", 0.7585, 0.4293, 0.5115], ["O", 0.9649, 0.8792, 0.5543], ["Si", 0.9507, 0.7096, 0.8146], ["Ga", 0.5637, 0.6057, 0.5563], ["N", 0.9588, 0.8693, 0.3767], ["Ga", 0.6082, 0.2288, 0.6792], ["O", 0.587, 0.7741, 0.2575], ["Ga", 0.19, 0.7356, 0.3613], ["Si", 0.2966, 0.315, 0.3798], ["O", 0.3988, 0.3438, 0.6923], ["O", 0.8807, 0.5717, 0.3693], ["Ga", 0.7037, 0.0182, 0.7587], ["Si", 0.6715, 0.7258, 0.2946], ["Ga", 0.1522, 0.9928, 0.4113], ["O", 0.5709, 0.6251, 0.7049], ["O", 0.913, 0.6283, 0.763], ["Si", 0.1597, 0.7394, 0.6451], ["O", 0.1269, 0.2268, 0.2303], ["O", 0.6495, 0.1521, 0.7428], ["Ga", 0.2469, 0.2211, 0.733], ["O", 0.27, 0.8376, 0.7878], ["Ga", 0.0186, 0.2901, 0.766], ["Ga", 0.9529, 0.4048, 0.6685], ["O", 0.2131, 0.6861, 0.5996], ["Si", 0.8978, 0.0733, 0.6838], ["O", 0.0236, 0.5488, 0.5343], ["N", 0.8106, 0.9922, 0.4279], ["N", 0.8427, 0.7538, 0.6803], ["Ga", 0.8657, 0.6932, 0.4134], ["O", 0.3854, 0.8179, 0.3338], ["N", 0.4142, 0.4614, 0.4122], ["Si", 0.898, 0.343, 0.2503], ["O", 0.2142, 0.1779, 0.4123], ["O", 0.5528, 0.3233, 0.4484], ["Si", 0.9373, 0.4612, 0.3856], ["O", 0.3528, 0.6481, 0.7514], ["N", 0.7345, 0.9364, 0.7016], ["Si", 0.5314, 0.4587, 0.4542], ["O", 0.5287, 0.8727, 0.7981], ["Si", 0.9156, 0.532, 0.4916], ["N", 0.3586, 0.0712, 0.846], ["Si", 0.8978, 0.1859, 0.5853], ["N", 0.2017, 0.3256, 0.7785], ["Ga", 0.7855, 0.4742, 0.8594], ["O", 0.9457, 0.3045, 0.1974], ["Si", 0.2579, 0.5937, 0.7011], ["Ga", 0.8581, 0.5984, 0.6988], ["Si", 0.5681, 0.0993, 0.576], ["N", 0.6743, 0.7883, 0.353], ["Ga", 0.0543, 0.1695, 0.3042], ["N", 0.6216, 0.7826, 0.5348], ["Ga", 0.4717, 0.821, 0.5198], ["N", 0.8333, 0.7367, 0.2852], ["O", 0.9117, 0.0775, 0.6249], ["N", 0.6801, 0.8368, 0.8628], ["N", 0.1929, 0.3352, 0.3395], ["O", 0.9139, 0.2199, 0.7042], ["Ga", 0.41, 0.7394, 0.2728], ["O", 0.1699, 0.8227, 0.5313], ["N", 0.7737, 0.391, 0.7015], ["O", 0.9713, 0.6092, 0.8539], ["O", 0.3288, 0.5337, 0.6642], ["O", 0.576, 0.0782, 0.3672], ["Ga", 0.7064, 0.8679, 0.4771], ["O", 0.2882, 0.0847, 0.7528], ["Si", 0.7596, 0.3199, 0.762], ["Ga", 0.6768, 0.0601, 0.4229], ["O", 0.7443, 0.2169, 0.2636], ["Si", 0.5877, 0.9245, 0.8575], ["N", 0.6439, 0.3427, 0.8963], ["N", 0.1074, 0.0264, 0.2952], ["O", 0.6713, 0.6092, 0.4315], ["O", 0.2973, 0.6733, 0.5104], ["O", 0.7311, 0.1377, 0.58], ["O", 0.7886, 0.6657, 0.8416], ["Si", 0.247, 0.9767, 0.7988], ["N", 0.2677, 0.92, 0.3881], ["Ga", 0.3344, 0.5002, 0.8035], ["N", 0.4992, 0.131, 0.6293], ["Si", 0.6381, 0.2806, 0.4881], ["O", 0.656, 0.0907, 0.8521], ["N", 0.9364, 0.5145, 0.2511], ["N", 0.2417, 0.5723, 0.2742], ["Si", 0.4571, 0.4997, 0.6677], ["Si", 0.1502, 0.4539, 0.319], ["O", 0.9687, 0.3401, 0.6099], ["H", 0.8777, 0.2115, 0.1865], ["H", 0.329, 0.9007, 0.2408], ["H", 0.0892, 0.2813, 0.2147], ["H", 0.2299, 0.2827, 0.2313], ["H", 0.3278, 0.0214, 0.879], ["H", 0.735, 0.8495, 0.8943], ["H", 0.3927, 0.765, 0.8947], ["H", 0.6693, 0.3227, 0.9299]]}, "definitions": "The barrier for holes is the channel's valence edge less the insulator's, and that for electrons is the insulator's conduction edge less the channel's. By our own rule, the glass's valence edge passes over one filled level for every 20 anions, which in oxides usually puts it 0.2 to 0.7 eV under the highest, and with nitrogen can put it further. Its conduction edge passes over up to as many empty levels that are spread over fewer than ten atoms.", "run_times": ["r²SCAN and HSE06 on the channel in our DFT code, 2 runs (3 to 12 atoms): 8 to 30 s each on 16 vCPUs (AMD EPYC, Intel Xeon).", "melt, quench and vibrations of the glass with PET-MAD, 6 runs (126 atoms): 2,041 to 3,072 s each on 4 vCPUs (AMD EPYC).", "r²SCAN relaxation of the glass in our DFT code, 6 runs (126 atoms): 145 to 223 s each on 16 vCPUs (AMD EPYC).", "levels of the glass in our DFT code, once with HSE06 and twice with dielectric-dependent PBE0, 6 runs (126 atoms): 369 to 1,123 s each on 16 vCPUs (AMD EPYC, Intel Xeon).", "melt and quench of the film with PET-MAD, 16 runs (148 atoms): 1,185 to 3,159 s each on 4 vCPUs (AMD EPYC, Intel Xeon).", "relaxation of the sheet on the film with PET-MAD and D3, 16 runs (184 atoms): 229 to 668 s each on 4 vCPUs (AMD EPYC, Intel Xeon).", "r²SCAN+rVV10 relaxation of the stack in our DFT code, 16 runs (184 atoms): 61 to 153 s each on 16 vCPUs (AMD EPYC)."]}